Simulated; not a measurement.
{"formula": "Hf3TiZn2", "space_group": "P4/mmm", "property": "electric field gradients and quadrupole couplings", "method": {"name": "r²SCAN", "program": "dft", "known_error": "In our tests on 74 crystals, none a known magnet or with a U, 83 quadrupole couplings lay typically 10% from the measured ones, but small ones can be far off, and in four salts with nearly degenerate d orbitals Fe's Mössbauer splittings were mostly 1.6 to 3 times too large."}, "notes": ["The gradients are for atoms at rest. Vzz is the tensor's principal value of largest size. A coupling is the size of eQVzz/h, for the isotope's tabulated quadrupole moment Q (Stone, IAEA, INDC(NDS)-0833, 2021). A site's number counts its element's sites in the structure's order.", "Spin–orbit coupling is left out, which can move the gradients at and beside Hf. In our tests it moved some heavy elements' by next to nothing, and Bi's in Bi₂Se₃ by over half.", "The gradients are those of the magnetic state, whose order, uneven filling of the orbitals or slight distortion can give a site a gradient or an asymmetry that the structure's symmetry forbids. Where it makes a site's atoms differ, the largest is given. An NQR line leaves out the hyperfine field of that order, which would split it.", "The remaining notes are on the crystal's structure and ground state.", "r²SCAN can give a metal moments that are too large, or that the real one lacks, and can choose the wrong order."], "caution": "Some of these results are doubtful; see the notes after them.", "structure": {"cell": {"a": 3.286, "c": 10.323}, "sites": [["Hf", "1a", 0, 0, 0], ["Hf", "2g", 0, 0, 0.3258], ["Ti", "1d", 0.5, 0.5, 0.5], ["Zn", "2h", 0.5, 0.5, 0.1626]], "relaxed_in": "r²SCAN", "starting_structure": "a calculated one from the Alexandria database"}, "values": {"sites": {"Hf1": {"Vzz_1e21_V_per_m2": -1.23, "asymmetry": 0.0, "isotope": "177Hf", "quadrupole_coupling_size_MHz": 100, "highest_NQR_line_MHz": 21.5}, "Hf2": {"Vzz_1e21_V_per_m2": -0.27, "asymmetry": 0.0, "isotope": "177Hf", "quadrupole_coupling_size_MHz": 21.8, "highest_NQR_line_MHz": 4.67}, "Ti": {"Vzz_1e21_V_per_m2": 3.4, "asymmetry": 0.0, "isotope": "49Ti", "quadrupole_coupling_size_MHz": 20.3, "highest_NQR_line_MHz": 4.35}, "Zn": {"Vzz_1e21_V_per_m2": -1.08, "asymmetry": 0.0, "Vzz_axis": "along c", "isotope": "67Zn", "quadrupole_coupling_size_MHz": 3.19, "highest_NQR_line_MHz": 0.958}}}, "ground_state": {"method": "r²SCAN", "program": "dft", "energy_above_hull_meV_per_atom": 47, "magnetic_order": "antiferromagnetic"}, "notes_on_the_results": {"notes": ["At Hf1, Hf2 and Ti, a coarser mesh of k-points may change the gradient by up to a quarter, or by 0.04 × 10²¹ V/m² where it is small."]}, "run_times": {"this_property": ["r²SCAN single point with electric field gradients, 2 runs (12 atoms, spin-polarised): 36 s (800 k-points) and 38 s (384 k-points) on 16 vCPUs (Intel Xeon)."]}}